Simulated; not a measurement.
{"material": "KTaO₃/PbHf₀.₂₅Ge₀.₇₅O₃ on KTaO₃(001)", "family": "junctions of perovskite oxides", "design": {"substrate": "KTaO3", "face": "001", "first": "KTaO3", "second": "PbHf0.25Ge0.75O3"}, "junction": "KTaO₃/PbHf₀.₂₅Ge₀.₇₅O₃ on KTaO₃(001)", "structure": "perovskite", "substrate": "KTaO₃", "face": "(001)", "method": {"program": "dft", "version": "0.2.0 for most permittivities and relaxations of superlattices", "settings": "PAW at 520 eV. Each layer is relaxed in r²SCAN as a strained bulk crystal. Its band edges are those of a dielectric-dependent hybrid, which is PBE0 with its share of exact exchange set once to the inverse of the layer's electronic permittivity in r²SCAN. r²SCAN adds the shifts from a finer k-mesh and from spin–orbit coupling. The potentials at the atoms of an r²SCAN superlattice line up the two layers, whose middles are held while the interfaces relax, and the barriers are the mean of its two interfaces'."}, "check_against_measurements": {"summary": "The barrier for holes was compared with five measured junctions (Schafranek et al., 2011; Treske et al., 2015; Baniecki et al., 2017; Kim et al., 2019; Hoffmann et al., 2026), which are too few for a verdict. Two of the five are photoemission values that their authors think 0.3 and 0.4 eV too small, and two more junctions were left out since laboratories disagree. Its mean error was 0.58 eV in a value, more than the measured values' mean size of 0.34 eV, and 0.43 eV in a change between two junctions, which beats predicting no change (0.73 eV) only through one of the five. Two barriers calculated as 1.1 eV were measured as 0.16 and 0.30 eV, and one calculated as −0.54 eV as 0.15 eV. HSE06, which hadn't been chosen beforehand, did better on the same five, with 0.37 eV in a value and 0.16 eV in a change. The barrier for electrons did worse than predicting no change, with a mean error of 1.2 eV on six junctions, whose values were derived from valence offsets and gaps, or from tunnelling fits that their authors call underestimates (Kim et al., 2017 and 2019; Cho et al., 2021). Alloys and the gaps are unchecked.", "properties": {"barrier for holes": {"bar": "missed, with too few cases, an error in a change of 0.43 eV, against a bar of 0.35 and 0.73 for predicting no change, and an error in a value of 0.58 eV, against a bar of 0.17", "least_change_taken_as_resolved": "0.75 eV"}}, "failed": {"barrier for electrons": "an error in a change of 0.83 eV, against a bar of 0.13 and 0.27 for predicting no change"}}, "warnings": "An alloy is one small ordered cell, the interfaces are undoped, and the atoms don't vibrate. Whether a layer could be grown, or would relax its strain, separate or take another structure, is untested. Each bulk layer keeps a centre of inversion, so a ferroelectric is calculated unpolarised. The superlattice's free planes can polarise. In five junctions with a titanate, barring their moves in the plane changed the r²SCAN line-up by up to 0.05 eV. Relaxed in the DFT code's r²SCAN, eleven alloys' lattice constants lay from 0.1% below to 0.8% above the interpolated ones, so an alloy's strains can be out by that much. Two B cations in equal amounts are in rock-salt order, whose gap may be far from a random alloy's. The layers share an AO plane at one interface and a BO₂ plane at the other, and the barriers are the mean of the two. Those planes leave no charge even where the cations' valences differ, so any electron gas is left out.", "definitions": "The barrier for electrons is the second layer's conduction edge less the first's, and that for holes is the first's valence edge less the second's. Of the four methods, the last is the result, and the only one that the check against measurements speaks of. The substrate only sets the lattice in the plane. Strain is positive under tension, against a lattice that in an alloy is interpolated linearly between calculated ones.", "barriers_from_the_first_layer_into_the_second_eV": {"r²SCAN": {"electrons": 0.093, "holes": -0.604}, "HSE06": {"electrons": 0.096, "holes": -0.812}, "dielectric-dependent hybrid": {"electrons": -0.066, "holes": -0.941}, "that hybrid with spin–orbit coupling": {"electrons": 0.021, "holes": -0.931}}, "calculated_alignment": "between straddling and staggered, as one barrier is under 0.1 eV", "layers": [{"material": "KTaO₃", "is_an_ordered_model_of_an_alloy": false, "strains_along_the_cell_vectors_in_the_plane_percent": [0.0, 0.0], "principal_strains_in_the_plane_percent": [0.0, 0.0], "strain_along_the_growth_percent": -0.0, "mean_bonds_A": {"Ta–O": 1.995}, "mean_B_O_B_angles_degrees": {"in the plane": 180.0, "across the plane": 180.0}, "electronic_permittivity_r2scan": 4.91, "share_of_exact_exchange": 0.204, "orbitals_of_the_edges_r2scan": {"valence": {"O 2p": 1.0}, "conduction": {"Ta 5d": 1.0}}, "gap_eV": {"r²SCAN": 2.626, "HSE06": 3.579, "dielectric-dependent hybrid": 3.922, "that hybrid with spin–orbit coupling": 3.775}, "structure_before_relaxing_A": {"symbols": ["O", "O", "O", "O", "O", "O", "O", "O", "O", "O", "O", "O", "Ta", "Ta", "Ta", "Ta", "K", "K", "K", "K"], "cell": [[5.643, 0.0, 0.0], [0.0, 5.643, 0.0], [0.0, 0.0, 7.98]], "positions": [[1.269675, 1.551825, -0.19951], [4.091175, 1.269675, 0.19951], [1.551825, 4.373325, -0.19951], [4.373325, 4.091175, 0.19951], [0.282136, 0.0, 1.995], [2.539364, 2.8215, 1.995], [1.269675, 1.551825, 4.18951], [4.091175, 1.269675, 3.79049], [1.551825, 4.373325, 4.18951], [4.373325, 4.091175, 3.79049], [-0.282136, 0.0, 5.985], [3.103636, 2.8215, 5.985], [0.0, 0.0, 0.0], [2.8215, 2.8215, 0.0], [0.0, 0.0, 3.99], [2.8215, 2.8215, 3.99], [2.8215, 0.0, 1.995], [0.0, 2.8215, 1.995], [2.8215, 0.0, 5.985], [0.0, 2.8215, 5.985]]}, "structure_after_relaxing_A": {"symbols": ["O", "O", "O", "O", "O", "O", "O", "O", "O", "O", "O", "O", "Ta", "Ta", "Ta", "Ta", "K", "K", "K", "K"], "cell": [[5.643, 0.0, 0.0], [0.0, 5.643, 0.0], [0.0, 0.0, 7.979833]], "positions": [[1.410542, 1.410984, 7.979311], [4.232042, 1.410516, 0.000522], [1.410958, 4.232484, 7.979311], [4.232458, 4.232016, 0.000522], [0.000791, -5.2e-05, 1.994958], [2.820709, 2.821448, 1.994958], [1.410542, 1.410984, 3.990439], [4.232042, 1.410516, 3.989395], [1.410958, 4.232484, 3.990439], [4.232458, 4.232016, 3.989395], [5.642209, 5.2e-05, 5.984875], [2.822291, 2.821552, 5.984875], [0.0, -0.0, 0.0], [2.8215, 2.8215, 0.0], [0.0, -0.0, 3.989917], [2.8215, 2.8215, 3.989917], [2.821659, -0.000217, 1.994958], [-0.000159, 2.821283, 1.994958], [2.821341, 0.000217, 5.984875], [0.000159, 2.821717, 5.984875]]}}, {"material": "PbHf₀.₂₅Ge₀.₇₅O₃", "is_an_ordered_model_of_an_alloy": true, "strains_along_the_cell_vectors_in_the_plane_percent": [2.1, 2.1], "principal_strains_in_the_plane_percent": [2.1, 2.1], "strain_along_the_growth_percent": -1.37, "mean_bonds_A": {"Hf–O": 2.077, "Ge–O": 1.94}, "mean_B_O_B_angles_degrees": {"in the plane": 177.0, "across the plane": 173.9}, "electronic_permittivity_r2scan": 5.88, "share_of_exact_exchange": 0.17, "orbitals_of_the_edges_r2scan": {"valence": {"O 2s": 0.006, "O 2p": 0.684, "Ge 4p": 0.014, "Pb 6s": 0.289, "Pb 6p": 0.006}, "conduction": {"O 2s": 0.14, "O 2p": 0.208, "Hf 6s": 0.033, "Ge 4s": 0.554, "Pb 6s": 0.012, "Pb 6p": 0.045}}, "gap_eV": {"r²SCAN": 2.115, "HSE06": 2.863, "dielectric-dependent hybrid": 2.915, "that hybrid with spin–orbit coupling": 2.865}, "structure_before_relaxing_A": {"symbols": ["O", "O", "O", "O", "O", "O", "O", "O", "O", "O", "O", "O", "Hf", "Ge", "Ge", "Ge", "Pb", "Pb", "Pb", "Pb"], "cell": [[5.643, 0.0, 0.0], [0.0, 5.643, 0.0], [0.0, 0.0, 7.719198]], "positions": [[1.269675, 1.551825, -0.192989], [4.091175, 1.269675, 0.192989], [1.551825, 4.373325, -0.192989], [4.373325, 4.091175, 0.192989], [0.282137, 0.0, 1.9298], [2.539363, 2.8215, 1.9298], [1.269675, 1.551825, 4.052588], [4.091175, 1.269675, 3.66661], [1.551825, 4.373325, 4.052588], [4.373325, 4.091175, 3.66661], [-0.282137, 0.0, 5.789399], [3.103637, 2.8215, 5.789399], [0.0, 0.0, 0.0], [2.8215, 2.8215, 0.0], [0.0, 0.0, 3.859599], [2.8215, 2.8215, 3.859599], [2.8215, 0.0, 1.9298], [0.0, 2.8215, 1.9298], [2.8215, 0.0, 5.789399], [0.0, 2.8215, 5.789399]]}, "structure_after_relaxing_A": {"symbols": ["O", "O", "O", "O", "O", "O", "O", "O", "O", "O", "O", "O", "Hf", "Ge", "Ge", "Ge", "Pb", "Pb", "Pb", "Pb"], "cell": [[5.643, 0.0, 0.0], [-0.0, 5.643, 0.0], [-0.01004, -0.006672, 7.70881]], "positions": [[1.469422, 1.472746, 7.630386], [4.163511, 1.478876, 0.016415], [1.469449, 4.157452, 7.692395], [4.163538, 4.163583, 0.078424], [0.056213, 0.037627, 2.044774], [2.711597, 2.740133, 1.991246], [1.407736, 1.408184, 3.949442], [4.227533, 1.408421, 3.834554], [1.405428, 4.227907, 3.874256], [4.225225, 4.228145, 3.759368], [5.576747, -0.044299, 5.664037], [2.921364, 2.896196, 5.717565], [-0.0, -0.0, 0.0], [2.8215, 2.8215, 0.0], [-0.00502, -0.003336, 3.854405], [2.81648, 2.818164, 3.854405], [2.839419, 0.041631, 2.011615], [0.041036, 2.8353, 2.011414], [2.793541, -0.048302, 5.697196], [-0.051076, 2.801029, 5.697397]]}}], "superlattice": {"thicknesses_A": {"KTaO₃": 21.9, "PbHf₀.₂₅Ge₀.₇₅O₃": 25.1}, "atoms_held": [1, 3, 6, 8, 11, 14, 17, 20, 23, 26, 29, 31, 34, 36, 39, 42, 45, 48, 51, 53, 56, 59, 63, 66, 70, 73, 76, 79, 82, 85, 89, 92, 95, 98, 102, 105, 108, 111, 115, 118], "structure_before_relaxing_A": {"symbols": ["O", "O", "O", "O", "O", "O", "O", "O", "O", "O", "O", "O", "O", "O", "O", "O", "O", "O", "O", "O", "O", "O", "O", "O", "O", "O", "O", "O", "O", "O", "O", "O", "O", "Ta", "Ta", "Ta", "Ta", "Ta", "Ta", "Ta", "Ta", "Ta", "Ta", "Ta", "K", "K", "K", "K", "K", "K", "K", "K", "K", "K", "K", "O", "O", "O", "O", "O", "O", "O", "O", "O", "O", "O", "O", "O", "O", "O", "O", "O", "O", "O", "O", "O", "O", "O", "O", "O", "O", "O", "O", "O", "O", "O", "O", "O", "O", "O", "O", "O", "O", "O", "Hf", "Hf", "Hf", "Ge", "Ge", "Ge", "Ge", "Ge", "Ge", "Ge", "Ge", "Ge", "Ge", "Pb", "Pb", "Pb", "Pb", "Pb", "Pb", "Pb", "Pb", "Pb", "Pb", "Pb", "Pb", "Pb"], "cell": [[5.643, 0.0, 0.0], [0.0, 5.643, 0.0], [-0.03263, -0.021684, 46.998173]], "positions": [[1.377912, 1.3893, 46.997651], [1.410542, 1.410984, 7.979311], [1.410542, 1.410984, 15.959144], [4.232042, 1.410516, 7.980355], [4.232042, 1.410516, 15.960188], [1.378328, 4.2108, 46.997651], [1.410958, 4.232484, 7.979311], [1.410958, 4.232484, 15.959144], [4.232458, 4.232016, 7.980355], [4.232458, 4.232016, 15.960188], [0.000791, -5.2e-05, 1.994958], [0.000791, -5.2e-05, 9.974791], [0.000791, -5.2e-05, 17.954624], [2.820709, 2.821448, 1.994958], [2.820709, 2.821448, 9.974791], [2.820709, 2.821448, 17.954624], [1.410542, 1.410984, 3.990439], [1.410542, 1.410984, 11.970272], [1.410542, 1.410984, 19.950105], [4.232042, 1.410516, 3.989395], [4.232042, 1.410516, 11.969228], [4.232042, 1.410516, 19.949061], [1.410958, 4.232484, 3.990439], [1.410958, 4.232484, 11.970272], [1.410958, 4.232484, 19.950105], [4.232458, 4.232016, 3.989395], [4.232458, 4.232016, 11.969228], [4.232458, 4.232016, 19.949061], [-0.000791, 5.2e-05, 5.984875], [-0.000791, 5.2e-05, 13.964708], [2.822291, 2.821552, 5.984875], [2.822291, 2.821552, 13.964708], [2.822291, 2.821552, 21.944541], [-0.0, -0.0, -0.0], [-0.0, -0.0, 7.979833], [-0.0, -0.0, 15.959666], [2.8215, 2.8215, 7.979833], [2.8215, 2.8215, 15.959666], [-0.0, -0.0, 3.989917], [-0.0, -0.0, 11.96975], [-0.0, -0.0, 19.949583], [2.8215, 2.8215, 3.989917], [2.8215, 2.8215, 11.96975], [2.8215, 2.8215, 19.949583], [2.821659, -0.000217, 1.994958], [2.821659, -0.000217, 9.974791], [2.821659, -0.000217, 17.954624], [-0.000159, 2.821283, 1.994958], [-0.000159, 2.821283, 9.974791], [-0.000159, 2.821283, 17.954624], [2.821341, 0.000217, 5.984875], [2.821341, 0.000217, 13.964708], [0.000159, 2.821717, 5.984875], [0.000159, 2.821717, 13.964708], [0.000159, 2.821717, 21.944541], [1.476952, 1.47775, 23.793319], [1.466912, 1.471078, 31.502129], [1.456872, 1.464406, 39.210939], [4.161001, 1.477208, 23.888158], [4.150961, 1.470536, 31.596968], [4.140921, 1.463864, 39.305778], [4.163511, 1.478876, 0.016415], [1.476979, 4.162456, 23.855328], [1.466939, 4.155784, 31.564138], [1.456899, 4.149112, 39.272948], [4.161028, 4.161915, 23.950167], [4.150988, 4.155243, 31.658977], [4.140948, 4.148571, 39.367787], [4.163538, 4.163583, 0.078424], [0.053703, 0.035959, 25.916517], [0.043663, 0.029287, 33.625327], [0.033623, 0.022615, 41.334137], [2.709087, 2.738465, 25.862989], [2.699047, 2.731793, 33.571799], [2.689007, 2.725121, 41.280609], [1.405226, 1.406516, 27.821185], [1.395186, 1.399844, 35.529995], [1.385146, 1.393172, 43.238805], [4.225023, 1.406753, 27.706297], [4.214983, 1.400081, 35.415107], [4.204943, 1.393409, 43.123917], [1.402918, 4.226239, 27.745999], [1.392878, 4.219567, 35.454809], [1.382838, 4.212895, 43.163619], [4.222715, 4.226477, 27.631111], [4.212675, 4.219805, 35.339921], [4.202635, 4.213133, 43.048731], [5.584277, 5.603705, 21.82697], [5.574237, 5.597033, 29.53578], [5.564197, 5.590361, 37.24459], [5.554157, 5.583689, 44.9534], [2.918854, 2.894528, 29.589308], [2.908814, 2.887856, 37.298118], [2.898774, 2.881184, 45.006928], [-0.00251, -0.001668, 23.871743], [-0.01255, -0.00834, 31.580553], [-0.02259, -0.015012, 39.289363], [2.81899, 2.819832, 23.871743], [2.80895, 2.81316, 31.580553], [2.79891, 2.806488, 39.289363], [2.8215, 2.8215, -0.0], [-0.00753, -0.005004, 27.726148], [-0.01757, -0.011676, 35.434958], [-0.02761, -0.018348, 43.143768], [2.81397, 2.816496, 27.726148], [2.80393, 2.809824, 35.434958], [2.79389, 2.803152, 43.143768], [2.836909, 0.039963, 25.883358], [2.826869, 0.033291, 33.592168], [2.816829, 0.026619, 41.300978], [0.038526, 2.833632, 25.883157], [0.028486, 2.82696, 33.591967], [0.018446, 2.820288, 41.300777], [2.801071, 5.599702, 21.860129], [2.791031, 5.59303, 29.568939], [2.780991, 5.586358, 37.277749], [2.770951, 5.579686, 44.986559], [5.589414, 2.799361, 29.56914], [5.579374, 2.792689, 37.27795], [5.569334, 2.786017, 44.98676]]}, "structure_after_relaxing_A": {"symbols": ["O", "O", "O", "O", "O", "O", "O", "O", "O", "O", "O", "O", "O", "O", "O", "O", "O", "O", "O", "O", "O", "O", "O", "O", "O", "O", "O", "O", "O", "O", "O", "O", "O", "Ta", "Ta", "Ta", "Ta", "Ta", "Ta", "Ta", "Ta", "Ta", "Ta", "Ta", "K", "K", "K", "K", "K", "K", "K", "K", "K", "K", "K", "O", "O", "O", "O", "O", "O", "O", "O", "O", "O", "O", "O", "O", "O", "O", "O", "O", "O", "O", "O", "O", "O", "O", "O", "O", "O", "O", "O", "O", "O", "O", "O", "O", "O", "O", "O", "O", "O", "O", "Hf", "Hf", "Hf", "Ge", "Ge", "Ge", "Ge", "Ge", "Ge", "Ge", "Ge", "Ge", "Ge", "Pb", "Pb", "Pb", "Pb", "Pb", "Pb", "Pb", "Pb", "Pb", "Pb", "Pb", "Pb", "Pb"], "cell": [[5.643, 0.0, 0.0], [0.0, 5.643, 0.0], [-0.03263, -0.021684, 46.998173]], "positions": [[1.352888, 1.410695, 46.971057], [1.410542, 1.410984, 7.979311], [1.408888, 1.408765, 15.950205], [4.232042, 1.410516, 7.980355], [4.231537, 1.41017, 15.951456], [1.381418, 4.194644, 47.036415], [1.410958, 4.232484, 7.979311], [1.409029, 4.232148, 15.947047], [4.232458, 4.232016, 7.980355], [4.231356, 4.230741, 15.948069], [-0.005694, 0.017267, 2.000074], [0.000791, -5.2e-05, 9.974791], [-0.005592, -0.008916, 17.924694], [2.821051, 2.821709, 1.957032], [2.820709, 2.821448, 9.974791], [2.812932, 2.823822, 17.943589], [1.410134, 1.412029, 3.983025], [1.410542, 1.410984, 11.970272], [1.400148, 1.403885, 19.913856], [4.235773, 1.412642, 3.984265], [4.232042, 1.410516, 11.969228], [4.211706, 1.398581, 19.906024], [1.408579, 4.239278, 3.975799], [1.410958, 4.232484, 11.970272], [1.398716, 4.22664, 19.930791], [4.23627, 4.238743, 3.978289], [4.232458, 4.232016, 11.969228], [4.213891, 4.231204, 19.92182], [0.000415, 0.000489, 5.985678], [-0.000791, 5.2e-05, 13.964708], [2.821627, 2.826271, 5.968356], [2.822291, 2.821552, 13.964708], [2.826822, 2.786231, 21.918391], [0.03593, -0.060324, 0.07433], [0.0, 0.0, 7.979833], [-0.004633, -0.001331, 15.938716], [2.8215, 2.8215, 7.979833], [2.816515, 2.821047, 15.961689], [-0.0005, 0.000433, 4.014694], [0.0, 0.0, 11.96975], [0.042212, 0.001044, 19.895412], [2.82152, 2.823599, 3.940157], [2.8215, 2.8215, 11.96975], [2.855693, 2.823166, 19.953277], [2.829412, 0.022292, 1.973072], [2.821659, -0.000217, 9.974791], [2.827666, -0.00064, 17.930126], [0.006893, 2.798402, 1.976952], [-0.000159, 2.821283, 9.974791], [-0.000285, 2.819819, 17.930206], [2.821552, 0.001684, 5.976574], [2.821341, 0.000217, 13.964708], [-0.000282, 2.822796, 5.976424], [0.000159, 2.821717, 13.964708], [0.013131, 2.805816, 21.9434], [1.474414, 1.469245, 23.904688], [1.466912, 1.471078, 31.502129], [1.429515, 1.497451, 39.284382], [4.108401, 1.427893, 23.909336], [4.150961, 1.470536, 31.596968], [4.110981, 1.451648, 39.340145], [4.172045, 1.437771, -0.043715], [1.487191, 4.163302, 23.853441], [1.466939, 4.155784, 31.564138], [1.455083, 4.156788, 39.255518], [4.130021, 4.193489, 23.844285], [4.150988, 4.155243, 31.658977], [4.142782, 4.153145, 39.308143], [4.201476, 4.2268, 0.036881], [-0.084639, -0.019847, 25.938958], [0.043663, 0.029287, 33.625327], [-0.089603, -0.022301, 41.371654], [2.693234, 2.792297, 25.8786], [2.699047, 2.731793, 33.571799], [2.662301, 2.781432, 41.310879], [1.25975, 1.3019, 27.74652], [1.395186, 1.399844, 35.529995], [1.198391, 1.272795, 43.211615], [4.07218, 1.504887, 27.724179], [4.214983, 1.400081, 35.415107], [3.999252, 1.549591, 43.205483], [1.365029, 4.109026, 27.751187], [1.392878, 4.219567, 35.454809], [1.357454, 4.074427, 43.191632], [4.198126, 4.340592, 27.733703], [4.212675, 4.219805, 35.339921], [4.182139, 4.371953, 43.178559], [5.573624, 5.65757, 21.855094], [5.540057, 5.616263, 29.541882], [5.564197, 5.590361, 37.24459], [5.534439, 5.59413, 45.038975], [2.724816, 2.782272, 29.591004], [2.908814, 2.887856, 37.298118], [2.672834, 2.80589, 45.110193], [0.050183, -0.050763, 23.894892], [-0.01255, -0.00834, 31.580553], [-0.015362, -0.058373, 39.310728], [2.842795, 2.842362, 23.855579], [2.80895, 2.81316, 31.580553], [2.817822, 2.842534, 39.283022], [2.887301, 2.866975, 0.074504], [0.12473, -0.125161, 27.740483], [-0.01757, -0.011676, 35.434958], [0.123217, -0.178998, 43.200985], [2.994824, 2.984723, 27.733234], [2.80393, 2.809824, 35.434958], [2.960693, 3.029216, 43.193541], [2.979638, 0.227625, 25.905406], [2.826869, 0.033291, 33.592168], [2.953296, 0.271328, 41.339938], [0.255059, 2.721448, 25.898823], [0.028486, 2.82696, 33.591967], [0.217528, 2.698144, 41.31661], [2.924251, 5.668705, 22.113716], [2.942093, 5.855165, 29.564145], [2.780991, 5.586358, 37.277749], [2.940557, 5.89699, 45.071389], [5.872908, 2.768651, 29.599108], [5.579374, 2.792689, 37.27795], [5.833099, 2.670602, 45.079549]]}}, "run_times": ["r²SCAN relaxation of a strained layer in the DFT code, 4 runs (20 atoms): 20 to 162 s each on 16 vCPUs (AMD EPYC, Intel Xeon).", "r²SCAN bands and permittivity of a strained layer in the DFT code, 2 runs (20 atoms): 50 to 241 s each on 16 vCPUs (AMD EPYC, Intel Xeon).", "r²SCAN, HSE06, dielectric-dependent hybrid and spin–orbit levels of a strained layer in the DFT code, 2 runs (20 atoms): 105 to 395 s each on 16 vCPUs (AMD EPYC, Intel Xeon).", "r²SCAN relaxation of the superlattice (120 atoms): 581 s on 16 vCPUs (Intel Xeon)."]}